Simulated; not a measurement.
{"formula": "Zr2TaRu3", "space_group": "Cmmm", "property": "optical response and colour of a metal", "method": {"name": "r²SCAN", "program": "dft", "known_error": "In our tests on 21 metals, its reflectance near 633 nm missed the measured one by 4 percentage points in the median, but by 19 to 28 in copper, TiN and AuAl₂, and in an earlier test by 38 in VN."}, "notes": ["The spectrum is that of independent particles, without local fields or spin–orbit coupling. The free electrons' damping isn't calculated, but taken as 0.1 eV. The transitions between bands are smeared by 0.1 eV, and their lifetimes, which would smooth peaks and dips, are left out.", "A reflectance is a flat surface's at normal incidence, and the colour is that of its mirror reflection in daylight. They and ε are means over polarisations. The film is free-standing and has that mean ε, and the sunlight is AM1.5G. The sphere is far smaller than the wavelength, and a value for a range is a mean over photon energy.", "The lowest plasmon is taken as the first energy at which ε₁ rises through zero with an ε₂ under 2, or under 5 if that zero is sharp. The strongest peak of energy loss can lie far higher. Over 8 eV ε₁ often grazes zero, so the plasmon can be many eV wide, and another zero could have counted. Its energy hasn't been tested against measurement."], "values": {"unscreened_plasma_energy_of_free_electrons_eV": 4.77, "least_unscreened_plasma_energy_over_polarisations_eV": 4.32, "polarisation_of_plasmon_and_onset": "along c", "lowest_plasmon_eV": 12.6, "interband_onset_eV": null, "reflectance_percent": {"450 nm": 51, "550 nm": 51, "633 nm": 51, "650 nm": 51}, "permittivity_at_633_nm": {"ε1": 8.7, "ε2": 22}, "interband_ε2": {"0.5 eV": 64, "0.75 eV": 37, "1 eV": 26, "1.25 eV": 23, "1.5 eV": 20, "2 eV": 22, "3 eV": 22, "5 eV": 15}, "colour_CIELAB": {"L*": 76, "a*": 0, "b*": -1, "C*": 1}, "sunlight_absorbed_by_an_opaque_piece_percent": 44, "daylight_through_a_10_nm_film_percent": 20, "width_of_hyperbolic_range_eV": 0.0, "absorption_of_a_small_sphere_in_water_um2_per_um3": {"400 to 700 nm": 9.2, "700 to 1350 nm": 5.6}, "mean_interband_ε2_from_800_to_2500_nm": 31}, "structure": {"cell": {"a": 4.566, "b": 13.666, "c": 3.212}, "sites": [["Zr", "4i", 0, 0.3348, 0], ["Ta", "2a", 0, 0, 0], ["Ru", "2c", 0.5, 0, 0.5], ["Ru", "4j", 0, 0.161, 0.5]], "relaxed_in": "r²SCAN", "starting_structure": "a calculated one from the Alexandria database"}, "ground_state": {"method": "r²SCAN", "program": "dft", "energy_above_hull_meV_per_atom": 30, "magnetic_order": "none"}, "notes_on_the_results": {"notes": ["The free electrons' plasma energy is 4.77 eV (4.9 along a, 4.3 along b and 5.0 along c). The plasmon is given for light polarised along c, where the crystal conducts best. That polarisation's ε₁ first rises through zero at 1.28 eV, but with an ε₂ of 23 that is too damped to count as a plasmon. The lowest zero that is sharp, or has little loss, is the plasmon at 12.60 eV.", "For light polarised along c, the ε₂ of the transitions between bands is already over 1 at 0.3 eV, the lowest energy that is looked at, so no onset is given. A clear window, in which it stays under 1 just above the plasmon, is looked for only where the plasmon lies under 5 eV.", "The absorption of a small sphere of it in water has no strong, clear peak between 0.5 and 5 eV, but rises to 36 μm² per μm³ by 5 eV. The sphere's plasmon needs ε₁ near −3.5 and a small ε₂.", "From 3.86 eV to 3.93 eV, ε₁ is negative for one polarisation and positive for another. But to count as hyperbolic it has to be larger in size than ε₂ in both, and no such range is 0.05 eV wide. Within that stretch it comes nearest at 3.92 eV, where ε is −0.13 + 22i along a, −0.20 + 21i along b and 0.19 + 22i along c."]}, "run_times": {"this_property": ["r²SCAN single point with independent-particle optics (6 atoms, 560 k-points, 140-point k-mesh for the optics, 106 bands, k·p interpolation between the k-points): 69 s on 4 vCPUs (AMD EPYC)."]}}